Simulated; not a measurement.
{"formula": "V2PtC", "space_group": "P6_3/mmc", "property": "plasma frequency and Fermi velocity", "method": {"name": "r²SCAN", "program": "The DFT code and BoltzTraP2 26.3.1", "known_error": "In our tests on 28 metals, its plasma frequencies missed the measured ones by 13% in the median and were mostly too high, most of all in the magnets Fe and FeSn, at 1.7 and 2.6 times the measured."}, "notes": ["BoltzTraP2 interpolated the bands from 408 irreducible k-points. The sums over the Fermi surface are at 300 K, without spin–orbit coupling. The plasma frequency is Drude's, unscreened. All electrons are taken to have one mean free path λ, which isn't calculated. Correlations that make electrons heavier are left out."], "values": {"plasma_frequency_eV": 5.0, "rms_fermi_velocity_1e5_m_per_s": 4.51, "resistivity_times_mean_free_path_1e-16_ohm_m2": 9.26, "lowest_plasma_frequency_eV": 3.37, "highest_plasma_frequency_eV": 5.65, "resistivity_times_mean_free_path_along_best_axis_1e-16_ohm_m2": 7.28, "resistivity_times_mean_free_path_along_worst_axis_1e-16_ohm_m2": 20.3}, "structure": {"cell": {"a": 2.881, "c": 13.033}, "sites": [["V", "4f", "1/3", "2/3", 0.5849], ["Pt", "2c", "1/3", "2/3", 0.25], ["C", "2a", 0, 0, 0]], "relaxed_in": "r²SCAN", "starting_structure": "a calculated one, made by putting other elements into a structure from the Materials Project or the Crystallography Open Database and relaxing it with the learned potential PET-OMat"}, "ground_state": {"method": "r²SCAN", "program": "dft", "energy_above_hull_meV_per_atom": 21, "magnetic_order": "none"}, "notes_on_the_results": {"notes": ["The plasma frequency is 5.65 eV in the ab plane and 3.37 along c, with a root mean square of 5.00. On their own k-mesh, these sums have 0.55 states per eV and atom at the Fermi level.", "The resistivity times λ is 7.28 × 10⁻¹⁶ Ω m² in the ab plane and 20.3 along c, with a harmonic mean of 9.26."]}, "run_times": {"this_property": ["r²SCAN single point with band energies, 2 runs (8 atoms, 588 k-points): 9 s (bands at 168 k-points) and 11 s (bands at 90 k-points) on 4 vCPUs (AMD EPYC).", "r²SCAN single point with band energies, 3 runs (8 atoms, 588 k-points): from 7 s (bands at 408 k-points) to 11 s (bands at 320 k-points) on 16 vCPUs (AMD EPYC), summing to 28 s.", "BoltzTraP2, band interpolation and Boltzmann transport, 3 runs (8 atoms, 9 bands): from 9 s (90 irreducible k-points) to 12 s (408 irreducible k-points) on 4 vCPUs (AMD EPYC), summing to 30 s.", "Together these used 11 vCPU-minutes."]}}